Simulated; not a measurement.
{"formula": "Ca3SeS2", "space_group": "P-3m1", "property": "dielectric response", "method": {"name": "r²SCAN perturbation theory, at 0 K", "program": "dft", "known_error": "In our tests against measurements, in r²SCAN, electronic permittivities of main-group and closed-shell compounds were typically 4% too high (65 crystals), and static ones under 20 were 4% off (85, mostly measured at room temperature)."}, "notes": ["The indices and the reflectance, at normal incidence, hold well below the gap and above the vibrations, and the polarisability is by Clausius and Mossotti's relation. A single permittivity is a mean over directions, and the single index and the reflectance follow from the mean electronic permittivity. The principal indices are listed lowest first, and the birefringence is their spread.", "Tensors have x along a and y in the plane of a and b, and a Born tensor is that of the atom at its site's listed position, with a row for each direction of the field. An element's sites are numbered in the structure's order.", "The listed frequencies are harmonic, at Γ and transverse, with each degenerate set given once. Stability away from Γ wasn't calculated.", "The remaining notes are on the crystal's structure and ground state.", "The gap in r²SCAN is typically 20 to 30% too narrow, by our tests."], "caution": "Some of these results are doubtful; see the notes after them.", "structure": {"cell": {"a": 4.083, "c": 10.008}, "sites": [["Ca", "1a", 0, 0, 0], ["Ca", "2d", "1/3", "2/3", 0.3255], ["Se", "1b", 0, 0, 0.5], ["S", "2d", "1/3", "2/3", 0.8372]], "relaxed_in": "r²SCAN", "starting_structure": "a calculated one from the Open Quantum Materials Database"}, "values": {"static_permittivity": 11.0, "electronic_permittivity": 4.77, "ionic_permittivity": 6.19, "refractive_index": 2.18, "principal_refractive_indices": [2.18, 2.184, 2.184], "birefringence": 0.004, "reflectance_below_the_gap": 0.138, "electronic_polarisability_Å3_per_formula_unit": 19.2, "static_permittivity_tensor": [[11.0, 0, 0], [0, 11.0, 0], [0, 0, 10.9]], "electronic_permittivity_tensor": [[4.77, 0, 0], [0, 4.77, 0], [0, 0, 4.75]], "born_charges_e": [{"site": "Ca1", "mean": 2.37, "tensor": [[2.35, 0, 0], [0, 2.35, 0], [0, 0, 2.4]]}, {"site": "Ca2", "mean": 2.31, "tensor": [[2.32, 0, 0], [0, 2.32, 0], [0, 0, 2.3]]}, {"site": "Se", "mean": -2.24, "tensor": [[-2.26, 0, 0], [0, -2.26, 0], [0, 0, -2.21]]}, {"site": "S", "mean": -2.37, "tensor": [[-2.36, 0, 0], [0, -2.36, 0], [0, 0, -2.4]]}], "infrared_active_frequencies_cm-1": [111, 159, 176, 216, 218, 287], "permittivity_that_each_adds": [0.08, 0.24, 0.45, 1.74, 3.6, 0.09], "other_optical_frequencies_cm-1": [129, 197, 209, 311], "highest_polar_longitudinal_frequency_cm-1": 333}, "ground_state": {"method": "r²SCAN", "program": "dft", "energy_above_hull_meV_per_atom": 7, "magnetic_order": "none"}, "notes_on_the_results": {"notes": ["The k-mesh may be coarse for the vibrations. It wasn't refined further, since a small error in their forces would change the static permittivity by under 4%.", "Of the 6.19 that the ions add to the mean permittivity, 3.60 comes from the vibration at 218 cm⁻¹ (kinetic energy 57% S and 42% Ca) and 1.74 from that at 216 cm⁻¹ (52% Ca and 45% S). The lowest vibration that adds 0.1 or more is at 159 cm⁻¹ (58% Se, 31% Ca and 11% S), and adds 0.24. The polar vibrations' mean frequency, weighted by what each adds and taken over inverse squares, is 210 cm⁻¹.", "The lowest optical vibration's kinetic energy is 42% Se, 41% Ca and 17% S, and the highest one's 51% S and 49% Ca.", "The structure's symmetry forbids piezoelectricity."]}, "run_times": {"this_property": ["r²SCAN DFPT Γ-point phonons, permittivity and Born charges with their ground state (6 atoms, 72 k-points, further k-points of its own for the field's response): 41 s on 4 vCPUs (Intel Xeon)."]}}